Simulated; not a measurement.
{"formula": "Ta2Se9", "space_group": "P-1", "property": "electric field gradients and quadrupole couplings", "method": {"name": "r²SCAN+rVV10", "program": "dft", "known_error": "In our tests on 74 crystals, 83 quadrupole couplings of various elements lay typically 10% from the measured ones, and within 25% four times in five, though small ones can be far off."}, "notes": ["The gradients are for atoms at rest. Vzz is the tensor's principal value of largest size. A coupling is the size of eQVzz/h, for the isotope's tabulated quadrupole moment Q (Stone, IAEA, INDC(NDS)-0833, 2021). A site's number counts its element's sites in the structure's order.", "Spin–orbit coupling is left out, which can move the gradients at and beside Ta. In our tests it moved some heavy elements' by next to nothing, and Bi's in Bi₂Se₃ by over half."], "caution": "The crystal's structure or ground state is in some doubt; see the notes after the results.", "values": {"sites": {"Ta1": {"Vzz_1e21_V_per_m2": -17.7, "asymmetry": 0.47, "Vzz_axis": "towards a neighbouring Ta", "isotope": "181Ta", "quadrupole_coupling_size_MHz": 1353, "highest_NQR_line_MHz": 283}, "Ta2": {"Vzz_1e21_V_per_m2": -17.4, "asymmetry": 0.39, "Vzz_axis": "towards a neighbouring Ta", "isotope": "181Ta", "quadrupole_coupling_size_MHz": 1332, "highest_NQR_line_MHz": 281}, "Se1": {"Vzz_1e21_V_per_m2": 36.7, "asymmetry": 0.63}, "Se2": {"Vzz_1e21_V_per_m2": 42.8, "asymmetry": 0.1}, "Se3": {"Vzz_1e21_V_per_m2": 47.7, "asymmetry": 0.06}, "Se4": {"Vzz_1e21_V_per_m2": 47.8, "asymmetry": 0.18}, "Se5": {"Vzz_1e21_V_per_m2": 56.9, "asymmetry": 0.02}, "Se6": {"Vzz_1e21_V_per_m2": 48.7, "asymmetry": 0.16}, "Se7": {"Vzz_1e21_V_per_m2": 49.0, "asymmetry": 0.08}, "Se8": {"Vzz_1e21_V_per_m2": 41.2, "asymmetry": 0.11}, "Se9": {"Vzz_1e21_V_per_m2": 34.4, "asymmetry": 0.75}}}, "structure": {"cell": {"a": 8.201, "b": 8.339, "c": 8.455, "alpha": 99.09, "beta": 94.89, "gamma": 92.14}, "sites": [["Ta", "2i", 0.0839, 0.1375, 0.1022], ["Ta", "2i", 0.4106, 0.4025, 0.3627], ["Se", "2i", 0.0527, 0.5947, 0.7784], ["Se", "2i", 0.0776, 0.84, 0.1738], ["Se", "2i", 0.1114, 0.2864, 0.4148], ["Se", "2i", 0.1658, 0.026, 0.8096], ["Se", "2i", 0.2297, 0.4266, 0.0888], ["Se", "2i", 0.3104, 0.6821, 0.5066], ["Se", "2i", 0.4028, 0.0957, 0.1912], ["Se", "2i", 0.4652, 0.3034, 0.6441], ["Se", "2i", 0.474, 0.6874, 0.9172]], "relaxed_in": "r²SCAN+rVV10", "starting_structure": "a guess, made by putting other elements into another crystal's structure, and relaxing or resizing it with learned potentials"}, "ground_state": {"method": "r²SCAN+rVV10", "program": "dft", "energy_above_hull_meV_per_atom": 31, "magnetic_order": "none"}, "notes_on_the_results": {"notes": ["By Löwdin's projections, Ta1's d orbitals hold 3.97 electrons, and dxy + dx²−y² − (dxz + dyz)/2 − dz² is −0.31, with z along the axis of Vzz; Ta2's d orbitals hold 3.97 electrons, and dxy + dx²−y² − (dxz + dyz)/2 − dz² is −0.32, with z along the axis of Vzz. These counts move charge from anions to cations, so they compare only between sites with like neighbours, and to about 0.03 electron. A positive imbalance makes Vzz more positive, but uneven p orbitals, which aren't counted, often outweigh it.", "The remaining notes are on the crystal's structure and ground state.", "At its size, the gap in r²SCAN+rVV10 is typically 20 to 40% too narrow, by our tests, and can be under half the real one."]}, "run_times": {"this_property": ["r²SCAN+rVV10 single point with electric field gradients (22 atoms, 80 k-points): 26 s on 16 vCPUs (AMD EPYC).", "r²SCAN+rVV10 single point (22 atoms, 80 k-points): 29 s on 16 vCPUs (AMD EPYC).", "Together these used 15 vCPU-minutes."]}}